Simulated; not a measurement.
{"fragment": "RuO4", "formula": "RuO4", "covered_by": "H*, 12 in the cell, or 11.8 a nm²", "face": "Ru(0001)", "about": "Part of a network of reactions for the thermal atomic layer deposition of Ru on itself. The slab was cut from the crystal at rev-vdW-DF2's lattice (a = 2.711, c = 4.276 Å), and is 6.4 Å thick, with its lowest 50% of atoms held. In rev-vdW-DF2's tests of this slab with Cl, CO and an adatom, a finer k-mesh than the energies' moved an energy of adsorption by up to 0.01 eV (0.5%), a wider cell (where the site was the same) by 0.01 eV (0.6%), and more held layers by 0.07 eV (3.3%), where the percentages are of those energies' mean size.", "method": "Plane-wave PAW DFT in our DFT code. rev-vdW-DF2 made the structures and vibrations, from starts that learned potentials proposed, and r²SCAN+rVV10, optB88-vdW and RPBE are single points on those structures. optB88-vdW is close kin to rev-vdW-DF2, so their agreement shows little. RPBE has no dispersion, so it binds large fragments too weakly, to the slab and to each other. A star marks what is adsorbed. Energies are electronic, with no zero-point energy unless they say so. PET-MAD ran with D3 dispersion. The slab is Ru64, with its lowest 32 atoms held, in a cell of 1.02 nm² by 25 Å, with a dipole correction. Its k-mesh is 2×2 shifted for structures and 3×3 shifted for energies, which are extrapolated from a Gaussian smearing of 0.2 eV. Each energy had a search for lower electronic states. rev-vdW-DF2's also tested for a magnet, and the other methods have spin only where it found one. In a bond or a structure the slab's atoms are marked (s) and the layer's (l), and z is from the slab's highest atom under the layer alone. Atoms count as bonded within 1.22 times the sum of their covalent radii plus 0.1 Å, and hollows of different stacking aren't told apart. Wavenumbers are with the slab held still, so by the reduced mass the stretch of a bond to one of its atoms is too low, by up to about half where that atom is much the lighter. The layer is held still too, so the stretch of a heavy atom's bond to one of its light atoms can be several times too low. The layer's copies are spectators, and whatever the equation names is added to them. Every structure has that same count, which stay whole on the slab but are arranged anew, and its energy is taken against the layer alone, as its own search arranged it, which needn't be the lowest way. What is added can squeeze the spectators into the rest of a small cell, which can cost more than on a wide face at this coverage. Only a metal atom that is added, bare or in a complex, may bond to spectators, and not if one of its ligands is their like. Any other bond to one counts as another species, and so as another step. Whether such a layer would form, or last at a process's temperature, isn't tested here.", "the_layer_alone_in_rev-vdW-DF2": {"copies_by_their_bonds": {"H to 3 Ru": 12}}, "known_errors": ["Against 9 binding energies of H, O and small molecules on Ru, Rh and Ir, derived from measurements, the mean absolute error was 0.33 eV (29% of the mean size) in rev-vdW-DF2, 0.49 (43%) in r²SCAN+rVV10, 0.33 (29%) in optB88-vdW and 0.29 (25%) in RPBE. In rev-vdW-DF2, all of them were too strong. RPBE's error is mostly that of NH₃ and two alkanes, which it binds too weakly or not at all. In rev-vdW-DF2, 7 differences between them of over 0.2 eV (0.61 on average) were 25% off, and 100% had the right sign. So rev-vdW-DF2 missed our pass mark (0.2 eV and 25%, with differences under 50% off and 85% right in sign). Trends between faces are barely tested. No measured case had a halogen, a precursor or a large ligand, or was on Mo or a compound.", "In all 26 whole reactions that were checked against tabulated enthalpies (of metal halides, carbonyls and RuO₄), all four methods put the way from the gaseous precursor to the film too far uphill, by a mean 1.6 to 1.9 eV a molecule (47% to 57% of the mean size). Their spread doesn't show this error, and how it's shared among the steps is unknown.", "That check is of clean faces. Among spectators only two values were checked, water's binding among O on Ru and CO's barrier to burning among O on Rh (with 0.44 of a layer, against the measured 0.5), and the mean absolute error was 0.18 eV (20% of the mean size) in rev-vdW-DF2, 0.33 (37%) in r²SCAN+rVV10, 0.18 (21%) in optB88-vdW and 0.27 (30%) in RPBE. These are too few for a pass.", "A lower arrangement may exist. A fragment that is no step's reactant has seldom had such a start.", "Of 161 random states and tops on covered faces, a search twice as long from another seed found one lower by over 0.1 eV for 29 (18%), by 1.12 eV at most, and only a higher one for 25. It found one for 1 of the 2 that had none.", "In 14 random cases with no spin in the narrower cells, VASP's r²SCAN+rVV10 gave the saddles' heights over their two ends within 0.008 eV of this program's on average (1.0% of their mean size), and 0.04 eV at worst."], "search": "The learned potential PET-MAD relaxed 56 starts, and then 32 changes to the lowest. The starts brought the free molecule down onto the layer or into a hole in it, or took its poses from the clean face, so a lower form may lie behind a barrier. Some were set aside, as it broke up (7 starts). Another learned potential relaxed the lowest again. DFT relaxed 5 of the proposed structures.", "reaction": "RuO4(g) → RuO4*", "its_energy_eV": {"covered": {"rev-vdW-DF2": -3.41, "r²SCAN+rVV10": -4.12, "optB88-vdW": -3.49, "RPBE": -1.66, "range": "2.46 eV, 78% of their mean size (0.71 eV without RPBE)", "signs": "agree"}, "clean": {"rev-vdW-DF2": -4.7, "r²SCAN+rVV10": -5.44, "optB88-vdW": -4.7, "RPBE": -2.85}}, "rise_from_the_clean_face_eV": {"rev-vdW-DF2": 1.29, "r²SCAN+rVV10": 1.32, "optB88-vdW": 1.2, "RPBE": 1.19, "range": "0.13 eV, 10% of their mean size (0.12 eV without RPBE)", "signs": "agree"}, "entrance": "PET-MAD pressed the molecule through the layer onto the slab and lifted it off in several ways, and DFT relaxed only the highest point of the lowest one or two, with the height of its centre held and springs that keep its bonds from stretching far, which can raise it. A point whose layer then moved by over 0.8 Å is passed over, so the easiest way in may be lower. It lay 2.1 Å from the slab, and at -0.82 eV against the free molecule in rev-vdW-DF2. So no clear barrier over the gas was seen, but the potential may hide one further in. In rev-vdW-DF2 it takes 1.0 eV/Å to hold it there, so it's on a steep slope, and the top lies elsewhere.", "in_rev-vdW-DF2": {"bonded": "Ru to 1 Ru; O to 3 Ru (×3)", "bonded_on_the_clean_face": "Ru to 3 Ru; O to 3 Ru (×2); O to 1 Ru (×2)", "bonds_to_the_slab_Å": {"Ru1–Ru(s)": [2.84], "O2–Ru(s)": [2.14, 2.15, 2.35], "O3–Ru(s)": [2.14, 2.14, 2.37], "O5–Ru(s)": [2.14, 2.14, 2.37]}, "own_bonds_Å": {"Ru1–O2": 1.95, "Ru1–O3": 1.95, "Ru1–O4": 1.66, "Ru1–O5": 1.95}, "bader_charge_e": -1.65, "bader_charges_e": {"Ru1": 1.66, "O2": -0.89, "O3": -0.89, "O4": -0.64, "O5": -0.89}, "work_function_eV": {"the_layer_alone": 5.26, "with_it": 5.59}, "wavenumbers_cm-1": "75 75 174 174 181 292 295 297 323 355 356 516 517 528 955", "to_the_nearest_spectators_Å": ["O5–H(l) 2.75", "O5–H(l) 2.76", "O3–H(l) 2.76"], "structure_Å": "Ru1 0.00 0.00 2.66; O2 1.38 -0.80 1.56; O3 0.00 1.60 1.56; O4 -0.01 0.00 4.33; O5 -1.39 -0.80 1.56; Ru(s) 0.01 0.00 -0.18; Ru(s) 1.37 -2.30 0.03; Ru(s) 2.68 -0.03 0.03; Ru(s) -1.30 2.33 0.03; Ru(s) 1.31 2.33 0.03; Ru(s) -2.67 -0.04 0.03; Ru(s) -1.36 -2.30 0.03; H(l) -2.75 -3.14 1.02; H(l) -4.09 -0.82 1.03; H(l) -1.34 3.95 1.03"}, "doubts": ["Some of these results are doubtful; see the notes after them."], "notes_on_the_results": {"doubts": ["On PET-MAD 7 of 56 starts of RuO4* broke up, so it may split where it reaches the slab, as most of those starts put it in a ready hole in the layer. Its state is only the lowest that stayed whole.", "In rev-vdW-DF2 3 of 5 starts of RuO4* on the clean face didn't stay as they were. The lowest of those became RuO2* + 2 O*, 0.89 eV below the given state, which may be short-lived.", "On PET-MAD 25 of 64 starts of RuO4* on the clean face broke up, so it may split as it lands. Its state is only the lowest that stayed whole.", "In RuO4* on the clean face one Ru–O bond is 2.38 Å, against another's 1.83, so that ligand has nearly left.", "In RuO4* on the clean face one Ru–O bond is 2.37 Å, against another's 1.83, so that ligand has nearly left."]}, "run_times": ["a search for a fragment's layers with the learned potential PET-MAD (88 atoms): 776 s on 16 vCPUs (AMD EPYC).", "anneals by molecular dynamics, and relaxations with a learned potential, and not DFT (76 atoms): 118 s on one shared H100.", "relaxations with a learned potential, and not DFT, 2 runs (76 to 81 atoms): 1 to 2 s each on one shared H100.", "rev-vdW-DF2 relaxation of a slab in our DFT code, 9 runs (76 to 81 atoms): 24 to 139 s each on 16 vCPUs (AMD EPYC).", "rev-vdW-DF2 single point on a slab in our DFT code, with a search for lower electronic states, 5 runs (76 to 81 atoms): 15 to 329 s each on 16 vCPUs (AMD EPYC).", "a search for a fragment's poses with the learned potential PET-MAD (69 atoms): 310 s on 16 vCPUs (AMD EPYC).", "a search for a fragment's poses among spectators with the learned potential PET-MAD, 2 runs (81 atoms): 375 to 398 s each on 16 vCPUs (AMD EPYC).", "r²SCAN+rVV10 single point on a slab in our DFT code, with a search for lower electronic states, 3 runs (76 to 81 atoms): 121 to 146 s each on 16 vCPUs (AMD EPYC).", "optB88-vdW single point on a slab in our DFT code, with a search for lower electronic states, 3 runs (76 to 81 atoms): 32 to 63 s each on 16 vCPUs (AMD EPYC).", "RPBE single point on a slab in our DFT code, with a search for lower electronic states, 3 runs (76 to 81 atoms): 27 to 32 s each on 16 vCPUs (AMD EPYC).", "rev-vdW-DF2 force constants of an adsorbate by finite differences in our DFT code (81 atoms): 306 s on 16 vCPUs (AMD EPYC).", "rev-vdW-DF2 relaxation with a molecule's height held in our DFT code, with the learned potential PET-MAD choosing the steps, 2 runs (81 atoms): 88 to 134 s each on 16 vCPUs (AMD EPYC)."]}